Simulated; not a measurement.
{"film": "Mo", "face": "Mo(110)", "precursor": "MoO2(acac)2", "co_reactants": ["N2H4"], "abbreviations": {"Hacac": "acetylacetone (enol), C5H8O2", "acac": "acetylacetonate, C5H7O2"}, "about": "A calculated cycle of thermal atomic layer deposition (ALD), in growth on one face of the film itself, so it says nothing of nucleation on another material. Its values are calculated, and use a measurement only where they say so. The precursor and the process may never have been tried, and volatility wasn't calculated. * marks an adsorbed species, (g) a gas and (s) a solid. Formulas show which atoms are joined, and no multiple bonds.", "caveat": "In rev-vdW-DF2's tests of this slab with Cl, CO and an adatom, a finer k-mesh than the energies' moved an energy of adsorption by up to 0.03 eV (1.5%), a wider cell (where the site was the same) by 0.02 eV (0.8%), and more held layers by 0.02 eV (0.9%), where the percentages are of those energies' mean size.", "series": ["Thermal ALD on Mo(110) with N2H4, in which the metal's precursor changes", "Thermal ALD on Mo(110) from MoO2(acac)2, in which the co-reactant changes", "Thermal ALD from MoO2(acac)2 and N2H4, in which the film or its face changes"], "conditions": "MoO2(acac)2 at 10 Pa for 2 s, then N2H4 at 100 Pa for 10 s, each followed by 5 s in vacuum.", "method": {"slab": "The slab was cut from the crystal at rev-vdW-DF2's lattice (a = 3.149 Å), and is 6.7 Å thick, with its lowest 50% of atoms held.", "dft": "Plane-wave PAW DFT in our DFT code. Each adsorbed fragment and each step was calculated alone on a slab about 11 to 14 Å wide. Learned potentials proposed poses and paths, and rev-vdW-DF2 gave the structures and the adsorbates' harmonic vibrations. r²SCAN+rVV10, optB88-vdW and RPBE are single points on those. optB88-vdW is close kin to rev-vdW-DF2, so their agreement shows little. RPBE has no dispersion, and can leave a molecule unbound on those structures, which acts as a false barrier to its landing, so its kinetics means little for bulky precursors.", "network": "The steps were listed by rule: the loss of each ligand, the scissions of small fragments, chosen transfers of H and of ligands, and the ways to volatile products. A step outside that list may be faster. A metal complex or silane that any of our cycles doses is taken only in the pose in which it lands, even where a step makes it on the face. Some have a form that is lower by 0.2 to about 2 eV, so such a step can be far too slow. A larger ligand breaks down only by the one or two routes that a rough search with the learned potential PET-MAD found easiest, and takes H in one order. That choice matters: for one Ru precursor, adding other cycles' carbon fragments cut the growth 7 to 600 times, and the precursor's own deposition thousands of times.", "rates": "Harmonic transition-state theory, on the adsorbates' own modes less a saddle's lowest, with those under 50 cm⁻¹ raised to that, and ideal gases with their full entropy. There's no tunnelling, and equivalent paths count once. Diffusion and a molecule's landing in its adsorbed state are assumed to have no barrier. An atom joins or leaves a solid, with no barrier, as a bare adatom. On a flat face a lone one usually lies well above the solid, so the last ligand may leave more easily at a real step or island. A metal atom can also do so with one of the face's O, as at a kink, and in a further run with one halogen. Either can give etching, which may or may not be real. Where DFT's layers of a compound film's own elements, or of Al or Zn, gather into islands, atoms also pass straight between those and the solids, which can speed etching as well as growth, though a step's values are a lone adatom's. Other atoms first have to leave theirs.", "simulation": "Our own mean-field rate equations, with 15 sites a nm² and nothing fitted to measurements, ran from the clean face for up to 100 cycles. Residues can go on building up for thousands, so even a growth that isn't marked as still changing may later fall, or stop. By-products never return, one with a metal, Si or B but no C or H leaves no faster than its vapour pressure in that functional allows (where it isn't also a reactant, and the calculated solids and 100 Pa of O2 can make it up; RPBE's is often many powers of ten above the others', and can give false etching), and the face keeps its structure. In a cycle, residues stay on top and block the face, and a solid that their chemical potentials favour is only noted. The precursor was also run by itself, on the steps that all its cycles on this face share, and once more with its metal's carbides, nitrides, oxides and phosphides free to grow and one atomic layer of the film within reach. Any carbon of its own can also become graphite, with no barrier, in a third such run, and in no other. In those three its own O, and its N except on a nitride, are crowded as its other fragments are. No other solid has a surface of its own, so the model can miss the growth of an oxide that ends a real window. The cycles ended sooner only where they repeated exactly, or were very slow to integrate. Any others are marked as still changing if their deposit varied by over 5% plus 0.005 atoms a nm² in the last 30, unless they swing. A swing's mean can depend on the time steps. Bare foreign adatoms that are under 1e-20 a site name no solid, unless the face also holds islands of them, or bare carbon chains.", "crowding": "A fragment's binding weakens as in DFT's layers of it, or of one with the same two or more atoms other than H, and steeply beyond the densest, which a small cell can make too sharp for a large ligand. Any other, and NH3, is raised by the layer's spreading pressure times its van der Waals footprint, and if it's volatile by at most its binding. Any attraction in DFT's layers is left out, unless single atoms gather into islands. A gas with a calculated vapour pressure counts as volatile above 1e-4 Pa, a sharp switch that can itself start or stop the growth. Only this cycle's own layers lend their curves, so another cycle on this face may crowd the same fragment differently. A molecule that may lie on top of the layer takes almost no room, so one that evaporates slowly can pile up past a layer. A metal complex's saddle is raised as its reactants are, and any other by the mean of its two sides. There are no hydrogen bonds between unlike species, so NH3 and H2O are hindered too much. In 5678 of our rev-vdW-DF2 calculations of a fragment or a saddle in a layer of another, made after this rule was chosen, the mean rise was 0.52 eV, and 0.80 eV by this rule, whose mean error was 0.50 eV (77% of the rises' mean size). 40% of those layers were of O, CO, Cl or F, and 75% on pure metals. A full layer can jam, since a step's products need their whole size in it, which can give a false lack of growth. Growth can be very sensitive to those sizes: making one residue 7% smaller cut one cycle's a hundredfold, and giving fragments that differ only in H their own sizes, in place of one, moved some onsets by over 200 K, in several functionals alike. The model also assumes that H crowds only H, that bare metal atoms crowd only each other, that a co-reactant's own O, N, halogen, Si, B, Al or Zn species crowd only each other (but for O beside a halide or oxide precursor), and that all the rest crowd each other. In DFT's layers those groups do crowd each other. The assumption stands in for a real layer's defects and for reactions on top of it, so the groups' amounts can add up to more than a real face holds. One further run has a single group. Where a layer was calculated in two cells, and its lone fragment binds more strongly in the wider one than in the narrower, that gain is left out, as is any smaller repulsion."}, "checks_against_measurements": ["This model missed our pass mark against published processes (70% of each outcome right, and temperatures within 50 K, better than guessing their median and 75% in order). So did an earlier version, whose cases guided its changes. It ran at its own doses, on flat faces, and is fitted to no case, but wasn't built blind to any. Growth counted, self-limited or not, at any temperature that the paper tried, unless one foreign solid stayed favoured. The figures are rev-vdW-DF2's. Its new cases are too few for a pass. Of 6 processes that grew the metal, it grew it in 3, but all of those are just old cases with one more dose. In 6 that grew an oxide or a nitride, it grew no metal, but nothing else either. For 7 precursors, its temperatures of decomposition were a mean 219 K from the published ones (42% of the absolute temperature; +162 K with its sign), or 120 K (23%; +40 K) if their carbon can become graphite, against 85 K for guessing their median. Many of the published ones are only upper bounds, and one is disputed. On the old cases, which are no test of the changes, it grew the metal in 19 of the 24 that did (RPBE in 4, and rev-vdW-DF2 in 2 if every adsorbate crowds every other), and wrongly in 3 of the 11 that didn't. It was off by 78 K (16%; +58 K) in 18 lowest reported temperatures of growth, against 47 K for guessing, and by 267 K (50%; +255 K) in 8 of decomposition, or 126 K (24%; +37 K) with graphite, against 86 K. Temperatures outside 50 to 650 °C count as those ends, and without graphite 9 of the 15 precursors didn't decompose below 650 °C. Most of the processes that grew the metal burn the ligands of Ru, Rh or Ir, and none confirms the model's growth from a chloride, or of a silicide or an aluminide.", "Every one was too far uphill in every method, so the methods' spread doesn't show this error. VASP repeated three of them in all but RPBE, and was a further 0.05 to 0.36 eV uphill (2% to 13% of the error). In rev-vdW-DF2, 93 differences between them of over 0.3 eV (5.1 on average) were 15% off, and 95% had the right sign. So rev-vdW-DF2 missed our pass mark (0.5 eV and 15%). For 3 that burn two precursors' ligands, the mean absolute error was 5.53 eV (8.9% of the mean size) in rev-vdW-DF2, 4.46 (7.1%) in r²SCAN+rVV10, 5.67 (9.1%) in optB88-vdW and 4.88 (7.8%) in RPBE. So rev-vdW-DF2 missed our pass mark (the same).", "Against 15 barriers of small molecules on Ru, Rh, Ir and NiAl, derived from measurements (three are those of functionals that match molecular beams, one of them RPBE), the mean absolute error was 0.41 eV (46% of the mean size) in rev-vdW-DF2, 0.50 (55%) in r²SCAN+rVV10, 0.35 (39%) in optB88-vdW and 0.16 (18%) in RPBE. On average rev-vdW-DF2 put the 7 from the gas 0.56 eV (77%) too low, the 5 splittings on the surface 0.29 eV (31%) too low and the 3 recombinations 0.28 eV (22%) too high. In rev-vdW-DF2, 29 differences between them of over 0.2 eV (0.87 on average) were 58% off, and 86% had the right sign. So rev-vdW-DF2 missed our pass mark (0.2 eV and 25%, with differences under 50% off and 85% right in sign). RPBE met it. Trends between faces are barely tested. No measured case had a halogen, a precursor or a large ligand, or was on Mo or a silicide.", "Against 9 binding energies of H, O and small molecules on Ru, Rh and Ir, derived from measurements, the mean absolute error was 0.33 eV (29% of the mean size) in rev-vdW-DF2, 0.49 (43%) in r²SCAN+rVV10, 0.33 (29%) in optB88-vdW and 0.29 (25%) in RPBE. In rev-vdW-DF2, all of them were too strong. RPBE's error is mostly that of NH₃ and two alkanes, which it binds too weakly or not at all. In rev-vdW-DF2, 7 differences between them of over 0.2 eV (0.61 on average) were 25% off, and 100% had the right sign. So rev-vdW-DF2 missed our pass mark (0.2 eV and 25%, with differences under 50% off and 85% right in sign). Trends between faces are barely tested. No measured case had a halogen, a precursor or a large ligand, or was on Mo or a compound."], "this_network": {"fragments": 110, "steps": {"with a saddle": 201, "with no saddle on their lowest proposed path": 2, "with an estimated top": 8}, "layers": 17}, "how_steps_are_given": "Each functional's list is the reaction energy and the barrier (electronic, in eV), and log10 of the rate constant per second at 200, 300 and 400 °C. All are for the bare face, and count from reactants that lie apart, so crowding changes them. A rate is the constant times each reactant's coverage, and a landing's is for one site at its dose's pressure. The bonds and the prefactor are rev-vdW-DF2's, and the prefactor goes with the electronic barrier at 300 °C. The lists of fastest steps rank only scissions, chosen transfers and desorption, and not additions or most other reverse steps, which may be faster.", "cycle": {"simulation": "rev-vdW-DF2's at 500 °C", "outcome": "self-limited growth, with solid MoC favoured", "its last cycle's balance for each Mo atom, to two figures, without traces but with side reactions, which an endless supply of gas can make huge": "MoO2(acac)2(g) + 170 N2H4(g) → Mo(s) + 4 HCN(g) + 6 CO(g) + 350 H2(g) + 170 N2(g)", "route": "One closed route along that cycle's net flows, for one unit of Mo. Others run beside it, so its net reaction needn't be the balance.", "net": {"reaction": "MoO2(acac)2(g) + 2 N2H4(g) → Mo(s) + 4 HCN(g) + 6 CO(g) + 9 H2(g)", "electronic energy, and free energy at 200, 300 and 400 °C with each gas at 1 bar, in eV": {"rev-vdW-DF2": [15.29, 1.89, -0.37, -2.64], "r²SCAN+rVV10": [16.89, 3.49, 1.24, -1.03], "optB88-vdW": [14.78, 1.38, -0.88, -3.15], "RPBE": [12.82, -0.57, -2.83, -5.1]}, "agreement": "The functionals disagree on the sign at 300 °C, where they differ by up to 4.07 eV, or 306% of its mean size.", "by_other_methods": {"about": "Enthalpy at 298 K, partly from measurement. The gases and the solid's free atoms are in each method, in Gaussians, with rev-vdW-DF2's vibrations. The atoms condense by their elements' measured enthalpies of sublimation (CRC Handbook, 2000), and a compound forms from its elements in rev-vdW-DF2. It has no spin–orbit coupling, whose lowering of a heavy atom would put deposition further downhill. No rate or simulation uses it. Against the tabulated enthalpies of 12 reductions of gaseous halides and oxides by H₂, the mean absolute error was 0.46 eV (20% of the mean size) in ωB97M-V, 0.55 (23%) in ωB97M(2) and 0.35 (15%) in CCSD(T). So ωB97M-V missed our pass mark (0.5 eV and 15%). On the 26 reactions by which the slabs' methods were checked, the mean absolute error was 0.72 eV (21% of the mean size) in ωB97M-V, 0.85 (25%) in ωB97M(2) and 0.32 (9.4%) in CCSD(T). On the 3 that burn ligands, the mean absolute error was 1.68 eV (2.7% of the mean size) in ωB97M-V, 1.68 (2.7%) in ωB97M(2) and 0.32 (2.1%) in CCSD(T) (on the 1 that gave a value). No scored case had Rh or Ir.", "enthalpy_at_25_°C_eV": {"CCSD(T)": 8.97, "ωB97M-V": 9.57, "ωB97M(2)": 9.91}}}, "doses": [{"dose": "MoO2(acac)2", "sum": "MoO2(acac)2(g) → Mo(s) + 6 CO(g) + 7 H2(g) + 4 C*", "steps": [{"step": "MoO2(acac)2(g) → MoO2(acac)2*", "rev-vdW-DF2": [-6.0, 0.0, 3.7, 3.6, 3.6], "r²SCAN+rVV10": [-6.67, 0.0, 3.7, 3.6, 3.6], "optB88-vdW": [-5.95, 0.0, 3.7, 3.6, 3.6], "RPBE": [-2.74, 0.0, 3.7, 3.6, 3.6]}, {"step": "MoO2(acac)2* → MoO2(acac)* + acac*", "rev-vdW-DF2": [0.04, 12.0, 12.1, 12.2], "r²SCAN+rVV10": [-1.7, 0.09, 11.5, 11.7, 11.8], "optB88-vdW": [-1.32, 0.04, 12.1, 12.2, 12.3], "RPBE": [-0.49, 0.23, 10.1, 10.5, 10.8], "bonds_at_the_saddle": "Mo–O 2.63 Å", "log10_prefactor": 12.5}, {"step": "MoO2(acac)* → MoO(acac)* + O*", "rev-vdW-DF2": [-0.91, 0.22, 10.4, 10.9, 11.3], "r²SCAN+rVV10": [-0.95, 0.3, 9.6, 10.2, 10.7], "optB88-vdW": [-1.0, 0.12, 11.5, 11.8, 12.0], "RPBE": [-1.32, 0.0, 13.0, 13.1, 13.1], "bonds_at_the_saddle": "Mo–O 2.63 Å", "log10_prefactor": 12.9}, {"step": "MoO(acac)* → MoO* + acac*", "rev-vdW-DF2": [0.57, 0.98, 2.5, 4.3, 5.6], "r²SCAN+rVV10": [0.58, 1.04, 1.8, 3.7, 5.1], "optB88-vdW": [0.51, 0.91, 3.1, 4.8, 6.0], "RPBE": [0.62, 1.09, 1.2, 3.3, 4.7], "bonds_at_the_saddle": "Mo–O 2.86 Å", "log10_prefactor": 12.9}, {"step": "acac* → CH3C(O)CC(CH3)O* + H*", "times": "2", "rev-vdW-DF2": [-0.52, 0.48, 9.3, 10.0, 10.5], "r²SCAN+rVV10": [-0.54, 0.42, 10.0, 10.6, 11.0], "optB88-vdW": [-0.47, 0.6, 8.1, 9.0, 9.6], "RPBE": [-0.58, 0.58, 8.3, 9.2, 9.8], "bonds_at_the_saddle": "C–H 1.56 Å", "log10_prefactor": 14.3}, {"step": "CH3C(O)CC(CH3)O* → CH3C(O)CC(CH2)O* + H*", "times": "2", "rev-vdW-DF2": [0.65, 6.6, 7.6, 8.3], "r²SCAN+rVV10": [-0.31, 0.61, 7.1, 8.0, 8.6], "optB88-vdW": [-0.15, 0.73, 5.9, 7.0, 7.8], "RPBE": [0.01, 0.84, 4.6, 6.0, 6.9], "bonds_at_the_saddle": "C–H 1.45 Å", "log10_prefactor": 13.4}, {"step": "CH3C(O)CC(CH2)O* → CH3C(O)CC(CH)O* + H*", "times": "2", "rev-vdW-DF2": [-0.21, 0.84, 5.2, 6.5, 7.4], "r²SCAN+rVV10": [-0.36, 0.84, 5.3, 6.5, 7.4], "optB88-vdW": [-0.07, 0.99, 3.6, 5.2, 6.3], "RPBE": [0.0, 0.99, 3.6, 5.2, 6.3], "bonds_at_the_saddle": "C–H 1.62 Å", "log10_prefactor": 13.9}, {"step": "CH3C(O)CC(CH)O* → CH2C(O)CC(CH)O* + H*", "times": "2", "rev-vdW-DF2": [0.01, 0.87, 5.1, 6.4, 7.4], "r²SCAN+rVV10": [-0.07, 0.91, 4.7, 6.1, 7.1], "optB88-vdW": [0.07, 0.96, 4.2, 5.7, 6.7], "RPBE": [0.18, 1.0, 3.7, 5.3, 6.4], "bonds_at_the_saddle": "C–H 1.51 Å", "log10_prefactor": 14.1}, {"step": "CH2C(O)CC(CH)O* → CH2C(O)CC(C)O* + H*", "times": "2", "rev-vdW-DF2": [-0.36, 5.1, 6.4, 7.3], "r²SCAN+rVV10": [-0.43, 0.86, 4.4, 5.8, 6.9], "optB88-vdW": [-0.36, 0.82, 4.8, 6.2, 7.1], "RPBE": [-0.34, 0.81, 4.9, 6.3, 7.2], "bonds_at_the_saddle": "C–H 1.52 Å", "log10_prefactor": 13.4}, {"step": "CH2C(O)CC(C)O* → CH2C(C)O* + CCO*", "times": "2", "rev-vdW-DF2": [-0.4, 0.64, 7.0, 8.2, 9.1], "r²SCAN+rVV10": [-0.35, 0.83, 5.0, 6.5, 7.6], "optB88-vdW": [-0.44, 7.6, 8.7, 9.5], "RPBE": [-0.71, 0.3, 10.7, 11.2, 11.7], "bonds_at_the_saddle": "C–C 1.93 Å", "log10_prefactor": 13.8}, {"step": "CH2C(C)O* → CHC(C)O* + H*", "times": "2", "rev-vdW-DF2": [0.09, 1.0, 4.0, 5.5, 6.7], "r²SCAN+rVV10": [0.02, 1.05, 3.5, 5.2, 6.3], "optB88-vdW": [0.2, 1.1, 2.9, 4.6, 5.9], "RPBE": [0.22, 1.14, 2.5, 4.4, 5.6], "bonds_at_the_saddle": "C–H 1.67 Å", "log10_prefactor": 14.4}, {"step": "CHC(C)O* → CCO* + CH*", "times": "2", "rev-vdW-DF2": [-0.78, 0.52, 7.9, 8.9, 9.5], "r²SCAN+rVV10": [-0.86, 0.51, 8.0, 8.9, 9.6], "optB88-vdW": [-0.8, 0.52, 7.9, 8.8, 9.5], "RPBE": [-0.98, 0.49, 8.2, 9.1, 9.7], "bonds_at_the_saddle": "C–C 1.98 Å", "log10_prefactor": 13.4}, {"step": "CCO* → CO* + C*", "times": "4", "rev-vdW-DF2": [-0.3, 0.84, 4.9, 6.4, 7.5], "r²SCAN+rVV10": [-0.37, 0.89, 4.4, 6.1, 7.2], "optB88-vdW": [-0.3, 5.4, 6.9, 7.9], "RPBE": [-0.23, 0.64, 7.0, 8.2, 9.1], "bonds_at_the_saddle": "C–C 1.78 Å", "log10_prefactor": 13.9}, {"step": "MoO* → Mo(s) + O*, as at a kink, with no saddle by assumption", "reaction_energy_eV": {"rev-vdW-DF2": -1.58, "r²SCAN+rVV10": -1.63, "optB88-vdW": -1.51, "RPBE": -1.52}}, {"step": "CH* → C* + H*", "times": "2", "rev-vdW-DF2": [-0.01, 1.11, 2.3, 4.2, 5.5], "r²SCAN+rVV10": [-0.03, 1.18, 1.5, 3.5, 4.9], "optB88-vdW": [0.04, 1.17, 1.6, 3.6, 5.0], "RPBE": [0.16, 1.24, 0.9, 3.0, 4.5], "bonds_at_the_saddle": "C–H 1.53 Å", "log10_prefactor": 13.9}, {"step": "C* + O* → CO*", "times": "2", "rev-vdW-DF2": [1.73, 2.56, -13.8, -9.0, -5.7], "r²SCAN+rVV10": [1.88, 2.79, -16.1, -11.0, -7.4], "optB88-vdW": [1.71, 2.54, -13.5, -8.8, -5.5], "RPBE": [1.4, 2.42, -12.3, -7.8, -4.7], "bonds_at_the_saddle": "C–O 1.88 Å", "log10_prefactor": 13.5}, {"step": "CO* → CO(g)", "times": "6", "rev-vdW-DF2": [1.97, 1.97, -4.7, -1.1, 1.4], "r²SCAN+rVV10": [2.17, 2.17, -6.7, -2.8, -0.1], "optB88-vdW": [1.91, 1.91, -4.0, -0.5, 1.8], "RPBE": [1.45, 1.45, 0.9, 3.5, 5.3], "log10_prefactor": 16.2}, {"step": "2 H* → H2*, with no saddle by assumption", "times": "7", "note": "Many starts of H2* fell apart as they relaxed on the learned potential PET-MAD, so the simulation lets it split and rejoin with no saddle, beside any path that has one. DFT didn't test that.", "reaction_energy_eV": {"rev-vdW-DF2": 1.01, "r²SCAN+rVV10": 1.13, "optB88-vdW": 0.99, "RPBE": 0.95}}, {"step": "H2* → H2(g)", "times": "7", "rev-vdW-DF2": [0.4, 0.4, 10.5, 11.1, 11.6], "r²SCAN+rVV10": [0.49, 0.49, 9.5, 10.3, 10.9], "optB88-vdW": [0.35, 0.35, 11.0, 11.6, 11.9], "RPBE": [0.21, 0.21, 12.6, 12.8, 13.0], "log10_prefactor": 14.7}]}, {"dose": "N2H4", "sum": "2 N2H4(g) + 4 C* → 4 HCN(g) + 2 H2(g)", "steps": [{"step": "N2H4(g) → N2H4*", "times": "2", "rev-vdW-DF2": [-1.73, 0.0, 5.2, 5.1, 5.1], "r²SCAN+rVV10": [-1.88, 0.0, 5.2, 5.1, 5.1], "optB88-vdW": [-1.71, 0.0, 5.2, 5.1, 5.1], "RPBE": [-0.91, 0.0, 5.2, 5.1, 5.1]}, {"step": "N2H4* → NH2NH* + H*", "times": "2", "rev-vdW-DF2": [-1.25, 0.58, 8.2, 9.0, 9.6], "r²SCAN+rVV10": [-1.34, 8.1, 8.9, 9.5], "optB88-vdW": [-1.24, 0.63, 7.7, 8.6, 9.2], "RPBE": [-1.12, 0.69, 7.0, 8.0, 8.7], "bonds_at_the_saddle": "N–H 1.30 Å", "log10_prefactor": 14.1}, {"step": "NH2NH* → NHNH* + H*", "times": "2", "rev-vdW-DF2": [0.97, 5.1, 6.6, 7.6], "r²SCAN+rVV10": [-0.88, 1.0, 4.8, 6.3, 7.4], "optB88-vdW": [-0.76, 1.02, 4.6, 6.1, 7.3], "RPBE": [-0.65, 1.1, 3.8, 5.5, 6.7], "bonds_at_the_saddle": "N–H 1.45 Å", "log10_prefactor": 15.1}, {"step": "NHNH* → 2 NH*", "times": "2", "rev-vdW-DF2": [-2.44, 0.22, 11.5, 11.9, 12.1], "r²SCAN+rVV10": [-2.61, 0.25, 11.3, 11.7, 12.0], "optB88-vdW": [-2.48, 0.2, 11.8, 12.1, 12.3], "RPBE": [-2.42, 0.23, 11.4, 11.8, 12.1], "bonds_at_the_saddle": "N–N 1.80 Å", "log10_prefactor": 13.9}, {"step": "NH* → H* + N*", "times": "4", "rev-vdW-DF2": [-0.2, 2.6, 4.5, 5.9], "r²SCAN+rVV10": [-0.25, 1.21, 2.1, 4.1, 5.5], "optB88-vdW": [-0.2, 1.22, 2.0, 4.0, 5.4], "RPBE": [-0.2, 1.19, 2.4, 4.3, 5.7], "bonds_at_the_saddle": "N–H 1.30 Å", "log10_prefactor": 14.8}, {"step": "C* + N* → CN*", "times": "4", "rev-vdW-DF2": [0.51, 1.96, -7.7, -4.1, -1.5], "r²SCAN+rVV10": [0.58, 2.09, -9.1, -5.2, -2.5], "optB88-vdW": [0.52, 1.95, -7.5, -4.0, -1.4], "RPBE": [0.43, 1.84, -6.4, -3.0, -0.6], "bonds_at_the_saddle": "C–N 1.88 Å", "log10_prefactor": 13.2}, {"step": "CN* + H* → HCN*", "times": "4", "rev-vdW-DF2": [0.12, 1.24, 0.5, 2.8, 4.4], "r²SCAN+rVV10": [0.18, 1.32, -0.4, 2.1, 3.8], "optB88-vdW": [0.11, 1.25, 0.4, 2.7, 4.3], "RPBE": [0.08, 1.24, 0.5, 2.8, 4.4], "bonds_at_the_saddle": "C–H 1.65 Å", "log10_prefactor": 13.7}, {"step": "HCN* → HCN(g)", "times": "4", "rev-vdW-DF2": [3.36, 3.36, -18.3, -12.1, -7.8], "r²SCAN+rVV10": [3.65, 3.65, -21.4, -14.7, -10.0], "optB88-vdW": [3.23, 3.23, -16.9, -11.0, -6.8], "RPBE": [2.58, 2.58, -9.9, -5.2, -1.9], "log10_prefactor": 17.4}, {"step": "2 H* → H2*, with no saddle by assumption", "times": "2", "values": "as above"}, {"step": "H2* → H2(g)", "times": "2", "values": "as above"}]}]}, "competing_reactions": {"fastest_steps_of_each_reactant_and_ligand": {"MoO2(acac)2*": [{"step": "MoO2(acac)2* → MoO2(acac)* + acac*", "values": "as above"}, {"step": "MoO2(acac)2* → MoO(acac)2* + O*", "rev-vdW-DF2": [10.6, 10.9, 11.2], "r²SCAN+rVV10": [-1.76, 0.24, 10.1, 10.5, 10.8], "optB88-vdW": [-1.47, 0.2, 10.5, 10.8, 11.1], "RPBE": [-0.64, 0.46, 7.7, 8.5, 9.1], "bonds_at_the_saddle": "Mo–O 2.32 Å", "log10_prefactor": 12.6}, {"step": "MoO2(acac)2* → MoO2(CH3C(O)CC(CH3)O)(acac)* + H*", "rev-vdW-DF2": [7.8, 8.7, 9.3], "r²SCAN+rVV10": [-1.36, 0.68, 6.9, 7.9, 8.6], "optB88-vdW": [-0.97, 0.68, 6.9, 7.9, 8.7], "RPBE": [0.07, 0.7, 6.6, 7.7, 8.5], "bonds_at_the_saddle": "C–H 1.57 Å", "log10_prefactor": 13.9}, {"step": "MoO2(acac)2* → MoO2(acac)2(g)", "rev-vdW-DF2": [6.0, 6.0, -42.7, -31.5, -23.7], "r²SCAN+rVV10": [6.67, 6.67, -49.8, -37.4, -28.7], "optB88-vdW": [5.95, 5.95, -42.2, -31.1, -23.3], "RPBE": [2.74, 2.74, -8.0, -2.9, 0.7], "log10_prefactor": 21.3}], "N2H4*": [{"step": "N2H4* → 2 NH2*", "rev-vdW-DF2": [-2.65, 0.28, 11.2, 11.6, 11.9], "r²SCAN+rVV10": [-2.78, 0.39, 10.0, 10.7, 11.1], "optB88-vdW": [-2.7, 0.24, 11.6, 12.0, 12.2], "RPBE": [-2.57, 0.27, 11.3, 11.7, 12.0], "bonds_at_the_saddle": "N–N 1.79 Å", "log10_prefactor": 14.1}, {"step": "N2H4* → NH2NH* + H*", "values": "as above"}, {"step": "N2H4* + O* → NH2NH* + OH*", "rev-vdW-DF2": [-0.13, 0.69, 6.7, 7.7, 8.5], "r²SCAN+rVV10": [-0.17, 0.74, 6.1, 7.3, 8.1], "optB88-vdW": [-0.13, 0.7, 6.5, 7.6, 8.4], "RPBE": [-0.02, 0.72, 6.3, 7.4, 8.2], "bonds_at_the_saddle": "N–H 1.39 Å, H–O 1.14 Å", "log10_prefactor": 13.7}, {"step": "N2H4* → N2H4(g)", "rev-vdW-DF2": [1.73, 1.73, -0.6, 2.5, 4.6], "r²SCAN+rVV10": [1.88, 1.88, -2.1, 1.2, 3.5], "optB88-vdW": [1.71, 1.71, -0.3, 2.6, 4.7], "RPBE": [0.91, 0.91, 8.2, 9.7, 10.7], "log10_prefactor": 17.7}], "acac*": [{"step": "acac* → CH3CCHC(CH3)O* + O*", "rev-vdW-DF2": [-1.75, 0.35, 10.2, 10.7, 11.1], "r²SCAN+rVV10": [-1.87, 0.32, 10.5, 11.0, 11.3], "optB88-vdW": [-1.69, 0.42, 9.4, 10.1, 10.6], "RPBE": [0.46, 9.0, 9.7, 10.2], "bonds_at_the_saddle": "C–O 1.85 Å", "log10_prefactor": 13.8}, {"step": "acac* → CH3C(O)CC(CH3)O* + H*", "values": "as above"}, {"step": "acac* → CH3C(CH)O* + CH3CO*", "rev-vdW-DF2": [-0.4, 0.47, 8.3, 9.2, 9.8], "r²SCAN+rVV10": [-0.48, 0.45, 8.5, 9.3, 9.8], "optB88-vdW": [-0.31, 0.49, 8.1, 9.0, 9.6], "RPBE": [-0.47, 0.41, 8.9, 9.7, 10.2], "bonds_at_the_saddle": "C–C 1.96 Å", "log10_prefactor": 13.3}]}, "the_precursor_alone": {"about": "One dose and purge of the precursor on the clean face at 400 °C, in rev-vdW-DF2's simulation.", "gases_given_off_less_taken_up_per_nm2": {"H2(g)": 6.5, "MoO2(acac)2(g)": -0.93, "CO(g)": 0.32}, "left_on_each_nm2": {"O*": 5.2, "C2*": 4.1, "C*": 0.69}, "one_of_its_routes": "MoO2(acac)2(g) → Mo(s) + 7 H2(g) + 5 C2* + 6 O*", "steps": [{"step": "MoO2(acac)2(g) → MoO2(acac)2*", "values": "as above"}, {"step": "MoO2(acac)2* → MoO2(acac)* + acac*", "values": "as above"}, {"step": "MoO2(acac)* → MoO(acac)* + O*", "values": "as above"}, {"step": "MoO(acac)* → MoO* + acac*", "values": "as above"}, {"step": "acac* → CH3C(O)CC(CH3)O* + H*", "times": "2", "values": "as above"}, {"step": "CH3C(O)CC(CH3)O* → CH3CCC(CH3)O* + O*", "times": "2", "rev-vdW-DF2": [-1.7, 0.3, 9.8, 10.3, 10.7], "r²SCAN+rVV10": [-1.89, 0.22, 10.7, 11.1, 11.3], "optB88-vdW": [0.32, 9.7, 10.2, 10.6], "RPBE": [-1.64, 0.47, 8.0, 8.9, 9.4], "bonds_at_the_saddle": "C–O 1.88 Å", "log10_prefactor": 13.0}, {"step": "CH3CCC(CH3)O* → CH3CCCCH3* + O*", "times": "2", "rev-vdW-DF2": [-1.42, 0.23, 10.9, 11.2, 11.5], "r²SCAN+rVV10": [-1.5, 0.27, 10.5, 11.0, 11.3], "optB88-vdW": [-1.4, 0.22, 11.0, 11.3, 11.6], "RPBE": [-1.36, 0.24, 10.8, 11.2, 11.5], "bonds_at_the_saddle": "C–O 1.80 Å", "log10_prefactor": 13.3}, {"step": "CH3CCCCH3* → CH3CCCCH2* + H*", "times": "2", "rev-vdW-DF2": [-0.1, 0.6, 7.8, 8.7, 9.3], "r²SCAN+rVV10": [-0.15, 0.62, 7.5, 8.5, 9.1], "optB88-vdW": [-0.08, 0.67, 7.0, 8.0, 8.8], "RPBE": [-0.01, 0.68, 6.9, 8.0, 8.7], "bonds_at_the_saddle": "C–H 1.60 Å", "log10_prefactor": 13.9}, {"step": "CH3CCCCH2* → CH3CCCCH* + H*", "times": "2", "rev-vdW-DF2": [-0.72, 0.41, 9.8, 10.4, 10.7], "r²SCAN+rVV10": [-0.86, 0.34, 10.6, 11.0, 11.2], "optB88-vdW": [-0.63, 0.53, 8.5, 9.3, 9.8], "RPBE": [-0.56, 0.56, 8.2, 9.0, 9.6], "bonds_at_the_saddle": "C–H 1.46 Å", "log10_prefactor": 13.9}, {"step": "CH3CCCCH* → CH2CCCCH* + H*", "times": "2", "rev-vdW-DF2": [0.05, 0.62, 7.6, 8.5, 9.2], "r²SCAN+rVV10": [0.02, 0.64, 7.3, 8.3, 9.0], "optB88-vdW": [0.07, 0.69, 6.9, 7.9, 8.7], "RPBE": [0.15, 0.73, 6.5, 7.6, 8.4], "bonds_at_the_saddle": "C–H 1.58 Å", "log10_prefactor": 14.0}, {"step": "CH2CCCCH* → CHCCCCH* + H*", "times": "2", "rev-vdW-DF2": [-0.5, 0.52, 8.6, 9.3, 9.8], "r²SCAN+rVV10": [-0.64, 0.45, 9.3, 9.9, 10.3], "optB88-vdW": [-0.39, 0.67, 7.0, 8.0, 8.7], "RPBE": [-0.34, 0.69, 6.8, 7.8, 8.5], "bonds_at_the_saddle": "C–H 1.46 Å", "log10_prefactor": 13.8}, {"step": "CHCCCCH* → CHCCC* + CH*", "times": "2", "rev-vdW-DF2": [-0.7, 0.53, 8.0, 9.0, 9.6], "r²SCAN+rVV10": [-0.81, 0.53, 8.1, 9.0, 9.7], "optB88-vdW": [-0.76, 0.51, 8.2, 9.1, 9.7], "RPBE": [-0.75, 0.52, 8.1, 9.0, 9.7], "bonds_at_the_saddle": "C–C 1.97 Å", "log10_prefactor": 13.6}, {"step": "CHCCC* → CHC* + C2*", "times": "2", "rev-vdW-DF2": [-0.93, 0.56, 7.3, 8.3, 9.0], "r²SCAN+rVV10": [-1.02, 0.61, 6.8, 7.9, 8.7], "optB88-vdW": [-0.99, 0.56, 7.4, 8.4, 9.1], "RPBE": [-0.98, 0.57, 7.2, 8.2, 9.0], "bonds_at_the_saddle": "C–C 1.91 Å", "log10_prefactor": 13.3}, {"step": "CHC* → C2* + H*", "times": "2", "rev-vdW-DF2": [-0.15, 1.0, 3.8, 5.5, 6.6], "r²SCAN+rVV10": [-0.21, 1.02, 3.6, 5.3, 6.5], "optB88-vdW": [-0.14, 1.05, 3.3, 5.1, 6.3], "RPBE": [-0.1, 1.05, 3.3, 5.0, 6.3], "bonds_at_the_saddle": "C–H 1.39 Å", "log10_prefactor": 14.3}, {"step": "MoO* → Mo(s) + O*, as at a kink, with no saddle by assumption", "values": "as above"}, {"step": "CH* → C* + H*", "times": "2", "values": "as above"}, {"step": "2 C* → C2*", "rev-vdW-DF2": [-0.13, 1.65, -4.3, -1.3, 0.9], "r²SCAN+rVV10": [-0.1, 1.72, -5.0, -1.9, 0.4], "optB88-vdW": [-0.21, -3.5, -0.6, 1.4], "RPBE": [-0.35, 1.39, -1.5, 1.1, 2.8], "bonds_at_the_saddle": "C–C 2.06 Å", "log10_prefactor": 13.2}, {"step": "2 H* → H2*, with no saddle by assumption", "times": "7", "values": "as above"}, {"step": "H2* → H2(g)", "times": "7", "values": "as above"}]}, "by_thermodynamics": {"about": "Each reactant's most favourable overall reaction by itself or with the film, whatever its rate, among the calculated solids and this network's gases, by rev-vdW-DF2's free energy at 300 °C.", "MoO2(acac)2": {"reaction": "22 Mo(s) + MoO2(acac)2(g) → 10 Mo2C(s) + 3 MoO2(s) + 7 H2(g)", "electronic energy, and free energy at 200, 300 and 400 °C with each gas at 1 bar, in eV": {"rev-vdW-DF2": [-9.83, -14.19, -14.71, -15.26], "r²SCAN+rVV10": [-9.15, -13.51, -14.02, -14.58], "optB88-vdW": [-9.86, -14.22, -14.74, -15.29], "RPBE": [-4.79, -9.15, -9.66, -10.22]}, "agreement": "The functionals agree on the sign at 300 °C, where they differ by up to 5.08 eV, or 38% of its mean size."}, "N2H4": {"reaction": "4 Mo(s) + N2H4(g) → 2 Mo2N(s) + 2 H2(g)", "electronic energy, and free energy at 200, 300 and 400 °C with each gas at 1 bar, in eV": {"rev-vdW-DF2": [-2.49, -3.43, -3.52, -3.62], "r²SCAN+rVV10": [-2.29, -3.23, -3.32, -3.42], "optB88-vdW": [-2.59, -3.53, -3.63, -3.73], "RPBE": [-1.28, -2.22, -2.32, -2.42]}, "agreement": "The functionals agree on the sign at 300 °C, where they differ by up to 1.31 eV, or 41% of its mean size."}}, "decomposition_in_the_gas": {"method": "Single points in Gaussian bases in our DFT code, on PBE0-D3(BJ) structures, for the single steps that a search with the learned potential OrbMol-v2 found likeliest. Saddles have transition-state theory's rates, and bonds that break without one a ceiling, from rejoining at every collision. The rates are for 10 Pa of the vapour in 100 Pa of N2, and are forward ones alone, so less is lost where the products rejoin. Surfaces, chains and routes of several steps aren't counted, and can be far faster. Against 5 measured rates of silanes' and aluminium alkyls' eliminations at high pressure, the rates were off by a mean factor of 18.1 in ωB97M-V, 19.8 in PBE0-D3(BJ) and 86.0 in r²SCAN-D4. As free-energy barriers, in ωB97M-V, 8 differences between them of over 0.2 eV (0.68 on average) were 29% off, and 100% had the right sign. So ωB97M-V missed our pass mark (tenfold, with differences under 50% off and 85% right in sign). No transition metal's rate was checked, nor the slowing at low pressure. These rates aren't in the simulation.", "MoO2(acac)2": {"fastest_at_400_°C": "MoO2(acac)2 → MoO2(CH3C(O)CHC(CH2)O) + Hacac", "log10 of the calculated channels' forward rate per second at 200, 300 and 400 °C": {"ωB97M-V": [-7.6, -4.1, -1.4], "PBE0-D3(BJ)": [-6.2, -2.9, -0.6], "r²SCAN-D4": [-5.9, -2.7, -0.4], "ωB97M(2)": [-8.1, -4.5, -2.0], "CCSD(T)": [-8.0, -4.4, -1.9]}}, "N2H4": {"fastest_at_400_°C": "N2H4 → 2 NH2", "doubts": ["The total lacks N2H4 → NHNH + H2, which has no rate but may be faster."], "log10 of a ceiling on the calculated channels' forward rate per second at 200, 300 and 400 °C": {"ωB97M-V": [-16.7, -11.6, -8.0], "PBE0-D3(BJ)": [-16.1, -11.1, -7.6], "r²SCAN-D4": [-13.5, -9.0, -5.9], "ωB97M(2)": [-16.8, -11.7, -8.1], "CCSD(T)": [-15.6, -10.7, -7.3]}}}}, "simulated_growth": {"about": "Simulated every 25 °C. Growth is the metal's atoms a nm² in the last cycle, and counts from 0.15. It's unlimited, as in chemical vapour deposition, if it's over 30 or if a dose of the precursor by itself still deposits over a quarter as much after 200 to 1,900 s of it, on the shared steps, which lack any traps or routes that this cycle's add. That deposit may then still be changing, by tenfold or more. What one reactant deposits otherwise is named at about that share, and etching is a net loss of the metal. Such rates assume an endless supply of gas. Self-limited growth needn't be saturated, since the cycle may clear the residues that stop a reactant by itself. A window is where growth is self-limited, the metal's share of the deposit is within 9 at.% of the film's, the precursor doesn't go on depositing with its residues, and no foreign solid is named. One is named only if it's favoured at the end of every dose (in unlimited growth, of the precursor's), among the elements and the incomplete set of compounds, nearly all binary, that were calculated. The face also has to hold over one atom a nm² of each of its foreign elements, even if only in whole ligands, so a solid may be favoured within a window too. Of several, the one that gains most for each of its atoms is named, though another may be more stable. All four functionals put every checked deposition from a halide, a carbonyl or RuO4 too far uphill, by about half of its enthalpy's mean size, so a lack of growth, or etching, may be false even where they agree.", "doubt": "The precursor's carbon has no sink in the model's main runs, so any that stays shuts the face, and limits the growth by assumption. A lack of deposition by the precursor alone, or a window's upper end, is therefore no sign that it's stable. In the other limit, if its carbon can also become graphite with no barrier, which may be too easy, the precursor alone first goes on depositing at 625 °C in rev-vdW-DF2. Only bare C atoms and chains become graphite, so any other fragments can jam the face, and delay that by over 100 K. Near or below the simulated amounts of NH*, N* and O*, DFT's layers rebuild the face or react, so their saturation is unsure, and a real face may go on reacting.", "rev-vdW-DF2": {"outcomes": {"50 to 300 °C": "no growth of Mo, with solid C favoured", "325 to 375 °C": "no growth of Mo, with solid MoC favoured", "400 to 425 °C": "no growth of Mo, with solid MoN favoured", "450 °C": "no growth of Mo, with solid Mo2N favoured", "475 °C": "no growth of Mo", "500 to 650 °C": "self-limited growth, with solid MoC favoured"}, "°C": [100, 150, 200, 250, 300, 350, 400], "Mo in a cycle": [0, 0, 0, 0, 0, 0, 0], "Mo from the precursor alone, with no sink for its carbon": [0, 0, 0, 0, 0, 0, 0], "C left in broken ligands by its first dose": [5.0, 6.1, 9.4, 9.3, 9.2, 9.0, 9.0], "at_400_°C_where_the_cycles_give_no_growth": {"left_on_each_nm2": {"O*": 14, "N*": 9.2}, "most_limiting_step": "The face is still slowly filling with O, of which the doses remove less than they bring."}}, "r²SCAN+rVV10": {"outcomes": {"50 to 325 °C": "no growth of Mo, with solid C favoured", "350 to 400 °C": "no growth of Mo, with solid MoN favoured", "425 °C": "no growth of Mo, with solid MoC favoured", "450 to 475 °C": "no growth of Mo, with solid MoN favoured", "500 to 550 °C": "no growth of Mo", "575 to 650 °C": "self-limited growth, with solid MoC favoured"}, "°C": [100, 150, 200, 250, 300, 350, 400], "Mo in a cycle": [0, 0, 0, 0, 0, 0, 0], "Mo from the precursor alone, with no sink for its carbon": [0, 0, 0, 0, 0, 0, 0], "Mo from the precursor alone, if its residues can form solids, and its carbon graphite, with no barrier": [0, 0.014, 0.014, 0, 0, 0, 0], "C left in broken ligands by its first dose": [5.1, 5.8, 9.4, 9.3, 9.3, 9.1, 9.0], "at_400_°C_where_the_cycles_give_no_growth": {"left_on_each_nm2": {"N*": 11, "O*": 6.3, "CN*": 4.0}, "most_limiting_step": "The face is still slowly filling with O, of which the doses remove less than they bring."}}, "optB88-vdW": {"outcomes": {"50 to 300 °C": "no growth of Mo, with solid C favoured", "325 °C": "no growth of Mo, with solid MoN favoured", "350 °C": "no growth of Mo, with solid MoC favoured", "375 to 400 °C": "no growth of Mo, with solid MoN favoured", "425 to 450 °C": "no growth of Mo, with solid Mo2N favoured", "475 °C": "no growth of Mo", "500 °C": "self-limited growth", "525 to 600 °C": "self-limited growth, with solid MoC favoured", "625 to 650 °C": "self-limited growth, with solid Mo2C favoured"}, "°C": [100, 150, 200, 250, 300, 350, 400], "Mo in a cycle": [0, 0, 0, 0, 0, 0.0063, 0], "Mo from the precursor alone, with no sink for its carbon": [0, 0, 0, 0, 0, 0, 0], "Mo from the precursor alone, if its residues can form solids, and its carbon graphite, with no barrier": [0, 0.0066, 0, 0, 0, 0], "C left in broken ligands by its first dose": [5.7, 9.7, 9.6, 9.3, 9.1, 8.8, 8.9], "at_400_°C_where_the_cycles_give_no_growth": {"left_on_each_nm2": {"O*": 14, "N*": 8.5}, "most_limiting_step": "The face is still slowly filling with O, of which the doses remove less than they bring."}}, "RPBE": {"outcomes": {"50 to 225 °C": "no growth of Mo, with solid C favoured", "250 to 650 °C": "no growth of Mo, with solid Mo2C favoured"}, "°C": [100, 150, 200, 250, 300, 350, 400], "Mo in a cycle": [0, 0, 0, 0, 0, 0, 0], "Mo from the precursor alone, with no sink for its carbon": [0, 0, 0, 0, 0, 0, 0], "Mo from the precursor alone, if its residues can form solids, and its carbon graphite, with no barrier": [0, 0, 0, 0, 0, 0, 0], "C left in broken ligands by its first dose": [5.4, 7.1, 6.7, 5.6, 4.7, 4.5, 4.4], "at_400_°C_where_the_cycles_give_no_growth": {"left_on_each_nm2": {"N*": 8.0, "O*": 3.1, "C2*": 2.0, "C*": 0.37}, "most_limiting_step": "C* + O* → CO*, in the dose and purge of N2H4. Its barrier on the bare face is 2.42 eV. Made ten times faster both ways, it raises the growth a few cycles later from 0.00071 to 0.0016, the most of 1 tried that pile up no residue. Over the last 20 of 200 more cycles the mean growth is 0.0017 with that haste, and 0.0007 without."}}, "rev-vdW-DF2, if every adsorbate crowds every other": {"50 to 375 °C": "no growth of Mo, with solid C favoured", "400 °C": "no growth of Mo, with solid MoN favoured", "425 to 500 °C": "no growth of Mo, with solid Mo2N favoured", "525 to 600 °C": "self-limited growth, with solid Mo2N favoured", "625 to 650 °C": "self-limited growth"}}, "one_simulated_cycle": {"about": "Cycle 100 of rev-vdW-DF2's simulation at 500 °C, on each nm². Only the largest amounts are given.", "doses": [{"dose": "MoO2(acac)2", "gases_given_off_less_taken_up": {"H2(g)": 2.2, "CO(g)": 1.4, "MoO2(acac)2(g)": -0.32, "N2(g)": 0.13}, "left_after_its_purge": {"O*": 8.6, "N*": 7.5, "C2*": 1.7, "C*": 1.0}}, {"dose": "N2H4", "gases_given_off_less_taken_up": {"H2(g)": 110, "N2H4(g)": -56, "N2(g)": 55, "HCN(g)": 1.3, "CO(g)": 0.54}, "left_after_its_purge": {"O*": 8.1, "N*": 7.7, "C2*": 0.91, "C*": 0.8}}]}, "simulated_window_up_to_400_°C": {"rev-vdW-DF2": "none", "r²SCAN+rVV10": "none", "optB88-vdW": "none", "RPBE": "none", "agreement": "No functional has one.", "rev-vdW-DF2, if every adsorbate crowds every other": "none"}}